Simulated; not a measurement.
{"formula": "CaGa2As2", "space_group": "R-3m", "property": "point defect", "of": {"defect": "Te on As's site"}, "method": {"name": "r²SCAN supercell at one k-point, searched from several starting structures in PBEsol, corrected for its size, and set against HSE06's band edges", "program": "VASP 6.6.1, with our DFT code for the band edges and the permittivity, and pydefect 0.10.1 for the correction", "known_error": "Twenty donors' levels were 0.15 eV from measured ones on average, but the seven deeper than 0.1 eV were 0.4 off and the worst 1.4; formation energies were 0.5 eV off for Schottky and Frenkel pairs, nearly all in halides, and a like calculation of neutral oxygen vacancies was 0.8 eV off."}, "notes": ["Only the nearest neighbours are listed, so longer bonds may be left out."], "caution": "Some of these results are doubtful; see the notes after them.", "values": {"host_band_gap_eV": 0.4, "stable_charges": [1, 0], "transition_levels": [{"charges": "+1/0", "above_valence_band_eV": 0.39, "below_conduction_band_eV": 0.01, "kind": "shallow donor"}], "formation_energy_with_fermi_level_at_valence_band_top_eV": {"+1": 1.68, "0": 2.07, "-1": 2.58}, "formation_energy_with_fermi_level_in_mid_gap_eV": 1.88, "growth_for_these_energies": {"favours_the_defect": "most", "chemical_potentials_from_elements_at_0_K_eV": {"Te": -1.78, "As": -0.9}, "in_equilibrium_with": ["solid GaAs from the Materials Project", "solid CaGa₄ from the Materials Project", "solid CaTe from the Materials Project"]}}, "structure": {"cell": {"a": 3.987, "c": 24.966}, "sites": [["Ca", "3a", 0, 0, 0], ["Ga", "6c", 0, 0, 0.4513], ["As", "6c", 0, 0, 0.2564]], "relaxed_in": "r²SCAN", "starting_structure": "a calculated one from the Materials Project"}, "ground_state": {"method": "r²SCAN", "program": "our DFT code", "energy_above_hull_meV_per_atom": 0, "magnetic_order": "none"}, "notes_on_the_results": {"notes": ["Charges from +1 to −1 were calculated, in a supercell of 50 atoms whose images lie 10.3 Å apart. There, at one mean-value k-point, away from Γ, VASP relaxed twelve defect structures with PBEsol, and then, with r²SCAN, the best at each charge that the defect held. A relaxation stops, often at its first step in the second functional, once it is predicted to gain under 4 meV more in the first or 8 meV in the second, and that gain is counted. One that runs out of steps may have up to 50 meV left. The size correction (after Kumagai and Oba) uses a static permittivity of 16.5 to 19.5 by axis, from our DFT code's perturbation theory with r²SCAN. That functional gives this crystal a direct gap of only 0.23 eV, so the permittivity is a rough one, from a coarse k-mesh that avoids the points of high symmetry.", "Aligned by the mean electrostatic potential, HSE06's valence-band top lies 0.09 eV below r²SCAN's, and its conduction-band bottom 0.14 eV above r²SCAN's, whose gap is 0.17 eV with the supercell's settings. Unless it is said below, a deep level stays put while those edges move, so its depth changes by that edge's shift.", "The level (+1/0) is shallow: no deeper state of its electron was found by a search that began in PBEsol, and a hydrogen-like model with a calculated band mass of 0.23 free-electron masses binds it by roughly 0.01 eV. No negative state was found to be stable in the gap (though the crossing (+1/−1) lies only 0.05 eV inside the conduction band).", "At a charge of +1, it has 3 Ga at 2.75 Å and 3 Ca at 3.18 Å, where As had 3 Ga at 2.52 Å and 3 Ca at 3.00 Å.", "At a charge of −1 it or the atoms near it can rearrange, but the best such structure that was found misses being stable by 0.12 eV where it comes nearest: it has 2 Ga at 2.69 Å and 3 Ca at 3.16 Å, where As had 3 Ga at 2.52 Å and 3 Ca at 3.00 Å (of which 1 Ga is now 3.93 Å away), and one Ga atom has moved 1.6 Å away from the defect's site.", "Another form of this crystal is 2 meV per atom lower, so this one may be unstable to a distortion that this supercell can't hold.", "The remaining notes are on the crystal's structure and ground state.", "In r²SCAN, a gap as narrow as this crystal's is often half the real one, or less."]}, "run_times": {"this_property": ["Our DFT code, r²SCAN single point (5 atoms, 100 k-points): 5 s on 4 vCPUs (Intel Xeon 6975P-C).", "Our DFT code, HSE06 single point with band energies, 2 runs (5 atoms, 196 k-points, bands at 3 k-points): 32 to 47 s each on 16 vCPUs (AMD EPYC).", "Our DFT code, r²SCAN single point with band energies (5 atoms, 200 k-points, bands at 4 k-points): 8 s on 4 vCPUs (AMD EPYC 9R45).", "Our DFT code, r²SCAN DFPT permittivity and Born charges with their ground state (5 atoms, 100 k-points): 3.2 min on 4 vCPUs (Intel Xeon 6975P-C).", "Our DFT code, r²SCAN DFPT Γ-point phonons with their ground state (5 atoms, 100 k-points): 12 min on 4 vCPUs (AMD EPYC 7R32).", "pydefect, finite-size charge corrections, 11 runs: 2 to 3 s each on 4 vCPUs, summing to 31 s.", "Its runs, timed or not, include those on the perfect crystal, and any on an element, but not those behind its hull of competing phases."]}}